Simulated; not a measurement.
{"formula": "TlSrMoF6", "space_group": "P-31c", "property": "Bader charges", "method": {"name": "r²SCAN+U (U = 2.7 eV on Mo), with Bader's analysis of the density", "program": "our DFT code", "known_error": "In our tests on over 100 crystals, our DFT code's and VASP's mean charges of an element differed by 0.01 e in the median, and by about 0.3 e at most, in perchlorates, where our DFT code's match a calculation with all the electrons."}, "notes": ["A Bader charge is not an oxidation state: in a salt it's usually smaller, and in an alloy it also counts how the atoms share the space.", "Our own script averages the atoms' charges, and gives any maximum of the density on a bond between two like atoms of a non-metal or metalloid to those atoms.", "The values leave out spin–orbit coupling.", "The remaining notes are on the crystal's structure and ground state.", "The gap in r²SCAN+U may be too narrow, but a U on Mo or W can also open a gap in a crystal that is really a metal.", "r²SCAN+U can choose the wrong magnetic order, or give one to a crystal that really has none."], "caution": "The crystal's structure or ground state is in some doubt; see the notes after the results.", "values": {"mean_charges_e": {"Tl": 0.91, "Sr": 1.74, "Mo": 2.15, "F": -0.8}, "mean_basin_volumes_Å3": {"Tl": 32.1, "Sr": 18.2, "Mo": 13.3, "F": 17.7}}, "structure": {"cell": {"a": 6.209, "c": 10.471}, "sites": [["Tl", "2b", 0, 0, 0], ["Sr", "2c", "1/3", "2/3", 0.25], ["Mo", "2d", "2/3", "1/3", 0.25], ["F", "12i", 0.0422, 0.3916, 0.6453]], "relaxed_in": "r²SCAN+U (U = 2.7 eV on Mo)", "starting_structure": "a calculated one from the Alexandria database"}, "ground_state": {"method": "r²SCAN+U", "program": "our DFT code", "energy_above_hull_meV_per_atom": 66, "magnetic_order": "ferromagnetic", "kind_of_order_is_decided_in_this_method": false}, "notes_on_the_results": {"notes": ["The basins leave out 3% of the cell, where the density is under 0.001 electrons per bohr³.", "The remaining notes are on the crystal's structure and ground state.", "The magnetic order is undecided, since the lowest states are too close to rank with confidence.", "The gap depends on the order: in r²SCAN+U and on the same k-points, another state, with opposed spins and no net moment, has a gap that is 0.16 eV wider."]}, "run_times": {"this_property": ["Our DFT code, r²SCAN+U single point with Bader charges (18 atoms, 144 k-points, spin-polarised): 35 s on 16 vCPUs (Intel Xeon)."]}}